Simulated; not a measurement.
{"formula": "LaRu2B6", "space_group": "Immm", "property": "relaxed structure and formation energy", "method": {"name": "r²SCAN", "program": "dft", "known_error": "On alloys and other crystals with few anions or none in our tests, it missed measured formation enthalpies by 0.05 eV per atom and volumes by 1.5% on average. Its competing phases and elements may have used any of our builds. Put on one zero, their energies agreed within 0.13 meV per atom in nine of ten, but about one magnetic run in fifty ended in another state."}, "notes": ["A learned potential took the relaxation's first steps, and DFT finished it. No distortion of lower symmetry was looked for, except any that an order of spins or orbitals brings, so the crystal may be unstable against one.", "The hull is built from a list of measured and predicted phases of these elements, in the same method. Most of those were relaxed by a learned potential and then loosely by DFT, which in a few left the potential's cell as it was.", "In our tests the cohesive energies of 22 transition metals missed by 0.4 eV per atom on average, and a compound carries its elements' errors in proportion.", "The states at the Fermi level are averaged over about 0.1 eV.", "A label such as B1 counts that element's sites, in the structure's order.", "The formation energy is relative to double hcp La, hcp Ru and α-rhombohedral B.", "Our list of phases has no other structure of this formula, so none was compared."], "structure": {"cell": {"a": 3.323, "b": 6.56, "c": 8.519}, "sites": [["La", "2a", 0, 0, 0], ["Ru", "4j", 0.5, 0, 0.3399], ["B", "4h", 0, 0.1418, 0.5], ["B", "8l", 0, 0.2357, 0.3071]], "relaxed_in": "r²SCAN", "before_relaxation": {"source": "a calculated one from the Alexandria database", "space_group": "Immm", "cell": {"a": 3.35, "b": 6.553, "c": 8.541}, "sites": [["La", "2a", 0, 0, 0], ["Ru", "4j", 0.5, 0, 0.3402], ["B", "4h", 0, 0.1415, 0.5], ["B", "8l", 0, 0.2353, 0.3071]]}}, "values": {"formation_energy_eV_per_atom": -0.455, "energy_above_hull_meV_per_atom": 108, "cohesive_energy_eV_per_atom": 6.42, "band_gap_eV": 0.0, "states_at_fermi_level_per_eV_per_atom": 0.33, "unenhanced_sommerfeld_coefficient_mJ_per_K2_per_mol_of_atoms": 0.78, "density_g_per_cm3": 7.26, "volume_Å3_per_atom": 10.32, "magnetic_order": "none", "dimensions_of_bonding": 3, "is_polar": false, "nearest_neighbours_Å": {"B–B": 1.76, "Ru–B": 2.14, "La–B": 2.88}, "neighbours": {"La": "16 B (4 at 2.88, 8 at 2.91 and 4 at 3.04 Å), 2 La at 3.32 Å and 8 Ru (4 at 3.34 and 4 at 3.55 Å)", "Ru": "10 B (2 at 2.14, 4 at 2.29 and 4 at 2.34 Å), 1 Ru at 2.73 Å and 4 La (2 at 3.34 and 2 at 3.55 Å) [2 more Ru at 3.32 Å]", "B1": "3 B (2 at 1.76 and 1 at 1.86 Å), 4 Ru at 2.34 Å and 2 La at 2.88 Å", "B2": "3 B (1 at 1.76 and 2 at 1.93 Å), 3 Ru (1 at 2.14 and 2 at 2.29 Å) and 3 La (2 at 2.91 and 1 at 3.04 Å)"}, "lowest_mixture_of_other_formulas": [{"formula": "LaB6", "space_group": "Pm-3m", "share_of_atoms": 0.495, "formation_energy_eV_per_atom": -0.628, "structure_is_from": "the Materials Project"}, {"formula": "La2Ru7B8", "space_group": "P4_2/m", "share_of_atoms": 0.343, "formation_energy_eV_per_atom": -0.567, "structure_is_by_analogy": true}, {"formula": "RuB", "space_group": "P-6m2", "share_of_atoms": 0.162, "formation_energy_eV_per_atom": -0.356, "structure_is_by_analogy": true}], "energy_above_that_mixture_meV_per_atom": 108}, "notes_on_the_results": {"notes": ["No lower state came from starting with parallel or opposed spins."]}, "run_times": {"relaxation_and_ground_state": ["The learned potential PET-MAD, first guess at the structure, which DFT may not use (9 atoms): 13 s on 4 vCPUs (Intel Xeon).", "r²SCAN single point, 8 runs (9 atoms): from 8 s (400 k-points, light settings) to 28 s (1,152 k-points) on 4 vCPUs, summing to 1.9 min.", "r²SCAN single point, 4 runs (18 atoms, spin-polarised, light settings): from 6 s (200 k-points) to 8 s (192 k-points) on 16 vCPUs, summing to 30 s.", "r²SCAN relaxation (9 atoms, 432 k-points, 7 steps): 8 s on 16 vCPUs (AMD EPYC).", "r²SCAN single point with band energies (9 atoms, 576 k-points, bands at 356 k-points): 7 s on 16 vCPUs (AMD EPYC).", "Together these used 21 vCPU-minutes."]}}